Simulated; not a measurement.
{"formula": "NbCr2Pt8", "space_group": "Immm", "property": "Bader charges", "method": {"name": "r²SCAN, with Bader's analysis of the density", "program": "our DFT code", "known_error": "In our tests on over 100 crystals, our DFT code's and VASP's mean charges of an element differed by 0.01 e in the median, and by about 0.3 e at most, in perchlorates, where our DFT code's match a calculation with all the electrons."}, "notes": ["Sites are numbered by element in the order of the structure's list, and are given only where an element's atoms differ by 0.05 e or more.", "A Bader charge is not an oxidation state: in a salt it's usually smaller, and in an alloy it also counts how the atoms share the space.", "Our own script averages the atoms' charges, and gives any maximum of the density on a bond between two like atoms of a non-metal or metalloid to those atoms.", "Electrons between the atoms, as in an electride, count as an atom's unless the density has a maximum there.", "The values leave out spin–orbit coupling.", "The remaining notes are on the crystal's structure and ground state.", "r²SCAN puts the magnetic metals Cr, Fe and Co too low in energy beside many of their compounds, so one that has been made can seem unstable, most of all where that element is among its competing phases.", "r²SCAN can give a metal moments that are too large, or that the real one lacks, and can choose the wrong order."], "structure": {"cell": {"a": 3.86, "b": 7.703, "c": 11.723}, "sites": [["Nb", "2a", 0, 0, 0], ["Cr", "4i", 0, 0, 0.3376], ["Pt", "4h", 0, 0.2332, 0.5], ["Pt", "4j", 0.5, 0, 0.1633], ["Pt", "8l", 0, 0.2576, 0.1651]], "relaxed_in": "r²SCAN", "starting_structure": "a calculated one from the Alexandria database"}, "values": {"mean_charges_e": {"Nb": 1.74, "Cr": 1.16, "Pt": -0.51}, "charges_of_unlike_sites_e": {"Pt1": -0.54, "Pt2": -0.48, "Pt3": -0.51}, "mean_basin_volumes_Å3": {"Nb": 11.2, "Cr": 10.2, "Pt": 17.8}}, "ground_state": {"method": "r²SCAN", "program": "our DFT code", "energy_above_hull_meV_per_atom": 84, "magnetic_order": "antiferromagnetic"}, "run_times": {"this_property": ["Our DFT code, r²SCAN single point with Bader charges (22 atoms, 270 k-points, spin-polarised): 2.0 min on 16 vCPUs (Intel Xeon)."]}}